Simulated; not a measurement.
{"formula": "ZnSnSb2", "space_group": "I-42d", "property": "a calculation that gave no result", "of": {"calculation": "band gap's change with temperature"}, "method": {"name": "the non-adiabatic theory of Allen, Heine and Cardona, with r²SCAN's electrons and harmonic phonons from displaced atoms in a supercell", "program": "dft"}, "notes": ["The remaining notes are on the crystal's structure and ground state.", "With spin–orbit coupling a gap in r²SCAN+rVV10 is usually too narrow, so it needn't be nearer the real one than the gap without."], "caution": "The crystal's structure or ground state is in some doubt; see the notes after the results.", "structure": {"cell": {"a": 6.28, "c": 12.601}, "sites": [["Zn", "4a", 0, 0, 0], ["Sn", "4b", 0, 0, 0.5], ["Sb", "8d", 0.2233, 0.25, 0.125]], "relaxed_in": "r²SCAN+rVV10", "starting_structure": "a calculated one from the Materials Project"}, "ground_state": {"method": "r²SCAN+rVV10", "program": "dft", "energy_above_hull_meV_per_atom": 0, "magnetic_order": "none"}, "notes_on_the_results": {"notes": ["The long polar waves need the crystal's Born charges, which couldn't be had. In r²SCAN the least direct gap is under 0.3 eV, which is too small for us to rely on the response to a field.", "The remaining notes are on the crystal's structure and ground state.", "In r²SCAN+rVV10, a gap as narrow as this crystal's is often half the real one, or less."]}, "run_times": {"this_calculation": ["r²SCAN single point (8 atoms, 147 k-points): 15 s on 4 vCPUs (Intel Xeon).", "r²SCAN DFPT permittivity and Born charges with their ground state (8 atoms, 147 k-points, 3,072-point k-mesh for the field's response in a reduced basis): 29 min on 32 vCPUs (AMD EPYC).", "The learned potential PET-OMAD, relaxation, and quasi-harmonic phonons in supercells (8-atom unit cell): 91 s on 4 vCPUs (Intel Xeon).", "r²SCAN+rVV10 single point, 7 runs (8 atoms, 147 k-points): 36 to 42 s each on 4 vCPUs (AMD EPYC), summing to 4.5 min.", "r²SCAN+rVV10 single point with band energies, 7 runs (8 atoms, 5×5×5 k-mesh, bands at 61 k-points): 51 to 61 s each on 4 vCPUs, summing to 6.5 min.", "The learned potential PET-MAD, relaxation, and quasi-harmonic phonons in supercells (8-atom unit cell): 2.6 min on 4 vCPUs (Intel Xeon).", "Together these used 16 vCPU-hours."]}}